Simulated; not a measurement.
{"formula": "Ti3Ni12Al", "space_group": "P4/mmm", "property": "relaxed structure and formation energy", "method": {"name": "r²SCAN", "program": "dft", "known_error": "On magnetic metals in our tests, it missed measured formation enthalpies by 0.08 eV per atom and volumes by 2% on average. Its competing phases and elements may have used any of our builds. Put on one zero, their energies agreed within 0.13 meV per atom in nine of ten, but about one magnetic run in fifty ended in another state."}, "notes": ["A learned potential took the relaxation's first steps, and DFT finished it. No distortion of lower symmetry was looked for, except any that an order of spins or orbitals brings, so the crystal may be unstable against one.", "The hull is built from a list of measured and predicted phases of these elements, in the same method. Most of those were relaxed by a learned potential and then loosely by DFT, which in a few left the potential's cell as it was.", "In our tests the cohesive energies of 22 transition metals missed by 0.4 eV per atom on average, and a compound carries its elements' errors in proportion.", "The states at the Fermi level are averaged over about 0.1 eV.", "A label such as Ti1 counts that element's sites, in the structure's order.", "The formation energy is relative to ω-Ti (lower in r²SCAN than its usual form), ferromagnetic fcc Ni and fcc Al."], "caution": "Some of these results are doubtful; see the notes after them.", "structure": {"cell": {"a": 3.564, "c": 14.186}, "sites": [["Ti", "1a", 0, 0, 0], ["Ti", "2g", 0, 0, 0.2541], ["Ni", "1c", 0.5, 0.5, 0], ["Ni", "1d", 0.5, 0.5, 0.5], ["Ni", "2h", 0.5, 0.5, 0.2513], ["Ni", "4i", 0, 0.5, 0.1257], ["Ni", "4i", 0, 0.5, 0.3771], ["Al", "1b", 0, 0, 0.5]], "relaxed_in": "r²SCAN", "before_relaxation": {"source": "a calculated one from the Alexandria database", "space_group": "P4/mmm", "cell": {"a": 3.596, "c": 14.394}, "sites": [["Ti", "1a", 0, 0, 0], ["Ti", "2g", 0, 0, 0.2539], ["Ni", "1c", 0.5, 0.5, 0], ["Ni", "1d", 0.5, 0.5, 0.5], ["Ni", "2h", 0.5, 0.5, 0.2507], ["Ni", "4i", 0, 0.5, 0.1253], ["Ni", "4i", 0, 0.5, 0.3764], ["Al", "1b", 0, 0, 0.5]]}}, "values": {"formation_energy_eV_per_atom": -0.458, "energy_above_hull_meV_per_atom": 1, "cohesive_energy_eV_per_atom": 5.05, "band_gap_eV": 0.0, "states_at_fermi_level_per_eV_per_atom": 0.36, "unenhanced_sommerfeld_coefficient_mJ_per_K2_per_mol_of_atoms": 0.84, "density_g_per_cm3": 8.06, "volume_Å3_per_atom": 11.26, "magnetic_order": "ferromagnetic", "kind_of_order_is_decided_in_this_method": false, "net_moment_μB_per_formula_unit": 0.35, "dimensions_of_bonding": 3, "is_polar": false, "nearest_neighbours_Å": {"Ni–Al": 2.49, "Ni–Ni": 2.49, "Ti–Ni": 2.49}, "neighbours": {"Ti1 and Ti2": "12 Ni at 2.49 to 2.55 Å [cuboctahedron]", "Ni1, Ni3 and Ni4": "4 Ti at 2.52 to 2.55 Å and 8 Ni at 2.52 Å [cuboctahedron]", "Ni2": "8 Ni at 2.49 Å and 4 Al at 2.52 Å [cuboctahedron]", "Ni5": "2 Ti at 2.49 Å, 8 Ni (2 at 2.49 and 6 at 2.52 Å) and 2 Al at 2.49 Å [cuboctahedron]", "Al": "12 Ni (8 at 2.49 and 4 at 2.52 Å) [cuboctahedron]"}, "shortest_distances_of_other_pairs_Å": {"Ti–Al": 3.49, "Ti–Ti": 3.56, "Al–Al": 3.56}, "lowest_mixture_of_other_formulas": [{"formula": "TiNi3", "space_group": "P6_3/mmc", "share_of_atoms": 0.5, "formation_energy_eV_per_atom": -0.465, "structure_is_from": "the Materials Project"}, {"formula": "TiNi6Al", "space_group": "P4/mmm", "share_of_atoms": 0.5, "formation_energy_eV_per_atom": -0.454, "structure_is_from": "the Materials Project"}], "energy_above_that_mixture_meV_per_atom": 1}, "notes_on_the_results": {"notes": ["Another structure of this formula, one from the Materials Project in space group P-6m2, lies 2 meV per atom above the crystal, which counts as a tie, and has nearly the same volume.", "The relaxed crystal is itself among the listed phases, one from Alexandria.", "The magnetic order is undecided, since no order with opposed spins was tried. DFT often gives a metal weak moments that the real one lacks, so this one's may not be real."]}, "run_times": {"relaxation_and_ground_state": ["The learned potential PET-OMat, first guess at the structure, which DFT may not use (16 atoms): 6 s on 4 vCPUs (Intel Xeon).", "r²SCAN single point, 4 runs (16 atoms): from 8 s (196 k-points, light settings) to 37 s (196 k-points, spin-polarised, light settings) on 4 vCPUs, summing to 69 s.", "r²SCAN single point, 2 runs (16 atoms, 1,176 k-points): 19 s and 37 s (spin-polarised) on 16 vCPUs.", "r²SCAN relaxation (16 atoms, 256 k-points, spin-polarised, 5 steps): 21 s on 16 vCPUs (AMD EPYC).", "r²SCAN single point with band energies (16 atoms, 1,176 k-points, bands at 141 k-points, spin-polarised): 39 s on 16 vCPUs (AMD EPYC).", "Together these used 36 vCPU-minutes."]}}